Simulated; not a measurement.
{"formula": "NaMnGeF5", "space_group": "C2/c", "property": "effective masses", "method": {"name": "r²SCAN+U without spin–orbit coupling or phonons, as the bare bands' conductivity masses, averaged over each edge's carriers at 300 K", "program": "The DFT code and BoltzTraP2 26.3.1"}, "notes": ["A carrier's mass is the harmonic mean over directions.", "The distance to the next band is the least at one k-point, among the states within 0.1 eV of the edge.", "The moments are held in their order, which a real crystal may have lost at 300 K. Another order, even of nearly the same energy, can halve or double a heavy mass.", "Values are capped at 50 mₑ. A heavier mass is only rough, and the interpolation's noise can make it far too light.", "These masses can depend strongly on the U, and with the same U two codes differed by a quarter in one of our tests. Real carriers in such a crystal may hop as small polarons, which are left out.", "Coordinates of k are in the reciprocal axes of the conventional cell.", "The remaining notes are on the crystal's structure and ground state.", "In our tests on five chlorides and bromides, the gap in r²SCAN with a U was up to 1.5 eV too narrow. We have tested no fluoride, whose gap may be several eV too narrow.", "r²SCAN+U can choose the wrong magnetic order, or give one to a crystal that really has none."], "caution": "Some of these results are doubtful; see the notes after them.", "values": {"electron_mass_mₑ": 2.1, "electron_masses_by_direction_mₑ": {"along c": 0.72, "normal to the bc plane": "over 50", "along b": "over 50"}, "electron_density_of_states_mass_mₑ": 10, "effective_density_of_conduction_states_at_300_K_per_cm3": 8.2e+20, "conduction_bottom_at": "Γ", "distance_to_the_next_conduction_band_of_its_spin_eV": 0.62, "hole_mass_mₑ": 10, "hole_masses_by_direction_mₑ": {"at 15° from the normal to the ab plane": 7.4, "at 15° from a": 12, "along b": 14}, "hole_density_of_states_mass_mₑ": 15, "effective_density_of_valence_states_at_300_K_per_cm3": 1.4e+21, "valence_top_at": "zone-boundary point k = (0.5, 0.5, 0)", "distance_to_the_next_valence_band_of_its_spin_eV": 0.02}, "structure": {"cell": {"a": 7.931, "b": 8.619, "c": 7.951, "beta": 115.96}, "sites": [["Na", "4e", 0, 0.0568, 0.25], ["Mn", "4c", 0.25, 0.25, 0], ["Ge", "4e", 0, 0.4567, 0.25], ["F", "4e", 0, 0.7917, 0.25], ["F", "8f", 0.0768, 0.2912, 0.1415], ["F", "8f", 0.2217, 0.0045, 0.0309]], "relaxed_in": "r²SCAN+U (U = 1.7 eV on Mn)", "starting_structure": "a calculated one from the Alexandria database"}, "ground_state": {"method": "r²SCAN+U", "program": "dft", "energy_above_hull_meV_per_atom": 172, "magnetic_order": "antiferromagnetic"}, "notes_on_the_results": {"notes": ["Electrons, whose edge lies at Γ: 0.72 mₑ along c, 54 normal to the bc plane and 290 along b, with a harmonic mean of 2.13. Their density-of-states mass, with all bands and valleys, is 10.2 mₑ. At the edge's own wavevector, the next band of its spin lies 1.61 eV higher. Among the states within 0.1 eV of the edge, that vertical distance falls to about 0.62 eV."], "on_the_method": {"known_error": "We have no test on magnets or on bands as narrow as its holes', whose masses depend strongly on the functional and the U, and whose real carriers often hop as small polarons."}}, "run_times": {"this_property": ["r²SCAN+U single point with band energies, 6 runs (16 atoms, 144 k-points, spin-polarised): from 28 s (bands at 1 k-point) to 1.8 min (bands at 320 k-points) on 16 vCPUs (Intel Xeon), summing to 6.3 min.", "BoltzTraP2, band interpolation and Boltzmann transport (16 atoms, 8 bands, 654 irreducible k-points): 12 s on 4 vCPUs (Intel Xeon).", "Together these used 1.7 vCPU-hours."]}}